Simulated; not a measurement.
{"material": "amorphous SiO₂/largely crystalline HfO₂ with an oxide layer of 50% Gd and 50% Y", "family": "dipole layers between amorphous silica and largely crystalline hafnia", "design": {"dopant": "Y", "codopant": "Gd", "share": 50}, "added_cations_1e14_per_cm2": {"Gd": 3.63, "Y": 3.63}, "method": "Learned potentials made this structure. NEP89 quenched the two films, and PET-MAD relaxed them, and then, with every mass set to 25 u, melted the middle of the stack at 5000 K, held it at 3200 K for 4.5 ps, cooled it to 1400 K in 9 ps and then to 100 K, and relaxed it. r²SCAN in VASP at 420 eV (PAW, Γ point, dipole correction) then relaxed it for up to 12 steps, towards 0.12 eV/Å. Atoms tagged 0 stayed where the potentials put them, and those tagged 2 moved as one body. A threshold shift is the vacuum step of a blank, which is the same stack with a layer of HfO₂, less this stack's. The learned potential is poor for open 4f shells, so it melted Y in place of Gd, and only the DFT relaxation tells the two apart. There Gd is trivalent, with its 4f electrons held in the core, so their levels are left out of the gap. Our DFT code has no PAW file of Eu, Gd or Yb with 4f in the core, so VASP calculated these cells. The undoped ones are our DFT code's.", "check_against_measurements": "This method missed its check: for six elements, differences between mean shifts were 0.32 V off, where 0.25 was allowed and predicting no change gives 0.44. That supports a large change's direction, and not its size. The other quantities are unchecked. Measured with Gd alone, in other stacks: about −0.35 V from a cap of unknown dose, though +0.11 V without the gate's silicon overlayer (Caraveo-Frescas et al., Applied Physics Letters, 2012). Measured with Y alone, in other stacks: −0.14 V for 0.1 nm of its oxide, and −0.22 V for 0.7 nm (Zheng et al., IEEE Transactions on Electron Devices, 2022).", "limits": "There is no silicon channel, gate metal or fixed charge, and the layer was put at the interface by hand. The potentials have no explicit long-range electrostatics. PET-MAD's energies favour large dipoles more than r²SCAN's do, so it probably exaggerates differences between layers. The slab's free faces can set its gap. The melt's height is fixed by an assumed volume for each oxide, which the added thickness mostly repeats.", "note": "This is one small glass. Its step scatters from glass to glass by 0.6 to 1.2 V, depending on the layer, so only the mean of many is a prediction. A state's shares are of its weight inside VASP's PAW spheres, and another division would give other shares.", "zero_of_the_shifts": "The blank only adds HfO₂ to HfO₂, which should shift nothing, yet its vacuum step lies 0.26 ± 0.05 V from that of the stack with no layer, for an unknown cause. So the zero of these shifts is unsure by about that much, and those from the blank were mostly more negative than the measured ones.", "threshold_shift_of_all_cells_V": {"mean": -0.5, "standard_error": 0.072, "cells": 128, "mean_from_the_stack_with_no_layer": -0.236}, "r2SCAN": {"vacuum_step_hafnia_less_silica_eV": -1.014, "slab_gap_eV": 3.995, "highest_filled_state_shares": {"Si": 0.0, "O": 0.9, "Hf": 0.03, "Y": 0.03, "Gd": 0.03}, "lowest_empty_state_shares": {"Si": 0.0, "O": 0.13, "Hf": 0.87, "Y": 0.0, "Gd": 0.0}, "threshold_shift_V": 0.393, "largest_force_left_eV_per_angstrom": 0.165, "dopants": {"Gd": {"effective_coordination_number": 5.55, "oxygen_bond_angstrom": 2.301, "share_of_its_oxygens_on_Si": 0.48, "share_of_its_oxygens_on_Hf": 0.6}, "Y": {"effective_coordination_number": 5.43, "oxygen_bond_angstrom": 2.273, "share_of_its_oxygens_on_Si": 0.73, "share_of_its_oxygens_on_Hf": 0.36}}, "Si_O_Si_bridges": 38, "oxygens_on_one_Si": 19, "O_O_bonds": 0}, "structure_from_the_learned_potentials": {"cell_angstrom": [10.5, 10.5, 30.0], "elements": "Si O O Si Si O O O O Si O O O Si O Si O Si O O O O Si O Si Si Si Si O O Si O O O Si Si Si Si O O O O Si O O O Si O O O O O O O O Si O O O O O O O O O Si O Si O Si O Si O O O Hf O O Hf O Hf Hf Hf O O Hf Hf O Hf O O O Hf O Hf O O O O O Hf Hf O O Hf O Hf O O O O O O Hf Hf O O Hf O O O O O Hf O Hf O O O Hf O Hf O O O Hf Hf O O Hf O O O O O O Y Gd O Gd Y O O O Gd O Gd Y O O O Y O O", "tags": "01111010111010101101110001110011001101001000010100111111110111100010000121221121212121122221121111212221221111211112212212112222221221121211212111111111111111111111", "positions_angstrom": [[6.169, 8.598, 8.8], [7.569, 6.35, 11.262], [0.006, 5.658, 11.149], [8.354, 0.466, 11.822], [10.187, 3.947, 11.395], [3.147, 6.063, 7.041], [9.418, 2.748, 14.354], [7.966, 6.501, 6.298], [5.572, 8.022, 10.231], [9.075, 6.637, 11.772], [8.856, 4.29, 12.253], [3.481, 0.656, 8.461], [4.28, 5.233, 13.657], [1.668, 5.991, 7.731], [5.114, 5.541, 11.176], [1.436, 3.488, 6.432], [9.117, 0.745, 10.337], [0.59, 2.772, 13.992], [7.749, 8.847, 8.992], [7.114, 10.003, 11.72], [4.981, 1.194, 10.489], [1.648, 7.936, 11.484], [9.06, 3.06, 6.778], [9.16, 4.525, 7.422], [2.323, 1.757, 8.649], [8.182, 3.215, 13.341], [3.98, 4.845, 12.123], [1.627, 6.503, 10.824], [2.502, 4.258, 5.419], [5.231, 5.897, 5.641], [9.221, 8.249, 9.311], [9.427, 7.997, 10.961], [0.892, 1.212, 9.17], [1.892, 6.64, 9.211], [6.013, 6.883, 11.4], [9.381, 7.139, 14.951], [6.396, 6.218, 6.785], [3.38, 2.255, 17.366], [6.425, 4.864, 7.722], [9.197, 1.808, 7.811], [8.742, 8.623, 15.115], [5.918, 7.503, 7.641], [6.14, 3.351, 7.145], [2.119, 2.193, 7.096], [5.834, 2.175, 8.215], [2.884, 2.708, 9.822], [3.899, 4.96, 6.068], [5.759, 7.582, 12.814], [10.445, 3.09, 5.837], [4.702, 3.563, 6.396], [1.862, 8.768, 17.186], [1.363, 3.995, 14.618], [2.825, 6.68, 16.111], [9.924, 3.228, 9.975], [2.544, 5.4, 11.534], [3.593, 1.929, 11.131], [3.904, 3.225, 12.042], [5.273, 1.246, 13.17], [7.493, 2.953, 6.263], [9.325, 6.466, 19.967], [9.292, 6.775, 13.346], [10.477, 9.182, 9.074], [0.944, 1.291, 14.475], [9.209, 6.753, 8.629], [0.376, 6.528, 6.811], [5.028, 0.92, 8.879], [8.599, 6.036, 15.833], [9.854, 1.72, 9.294], [5.696, 10.062, 8.379], [9.309, 6.097, 7.181], [1.32, 4.409, 7.792], [1.428, 7.302, 16.652], [7.371, 10.147, 22.763], [5.255, 4.992, 16.409], [2.118, 2.411, 24.529], [5.622, 3.783, 23.054], [4.107, 2.357, 15.916], [0.773, 6.313, 17.805], [3.873, 6.366, 24.156], [7.27, 0.369, 15.212], [2.121, 3.781, 23.056], [5.587, 9.938, 19.222], [9.12, 9.033, 23.056], [4.074, 0.357, 20.088], [5.624, 5.221, 24.58], [7.524, 2.56, 20.34], [0.307, 7.695, 20.505], [7.37, 7.621, 22.572], [0.373, 6.368, 24.156], [0.368, 7.62, 22.572], [9.121, 7.662, 24.529], [7.576, 3.579, 18.671], [2.261, 9.968, 19.055], [5.623, 10.471, 24.579], [1.895, 4.985, 18.951], [3.715, 5.797, 18.902], [9.098, 3.64, 21.043], [9.388, 1.359, 19.981], [2.118, 7.661, 24.531], [0.313, 9.278, 19.205], [2.12, 9.032, 23.058], [7.373, 6.368, 24.156], [3.866, 7.62, 22.573], [4.414, 2.644, 18.597], [0.371, 1.118, 24.154], [0.371, 10.146, 22.766], [0.331, 2.618, 20.439], [7.36, 8.806, 18.69], [1.775, 1.248, 20.032], [1.851, 6.372, 20.459], [0.367, 2.369, 22.57], [0.427, 7.326, 15.381], [9.024, 10.319, 17.213], [7.306, 9.258, 16.502], [7.343, 7.282, 20.259], [9.121, 10.471, 24.58], [3.865, 2.369, 22.57], [5.33, 0.968, 15.008], [0.373, 4.897, 22.767], [2.122, 10.47, 24.58], [2.228, 3.674, 20.764], [5.618, 2.413, 24.525], [2.224, 8.838, 20.887], [3.887, 7.234, 20.405], [2.124, 5.22, 24.581], [3.872, 1.119, 24.154], [9.118, 2.413, 24.525], [3.872, 4.896, 22.766], [5.619, 7.662, 24.528], [9.122, 3.783, 23.054], [4.402, 9.776, 14.615], [7.372, 1.119, 24.152], [3.87, 10.145, 22.766], [8.967, 8.841, 20.919], [5.556, 10.204, 17.171], [5.621, 9.033, 23.055], [3.755, 2.243, 20.481], [7.367, 2.372, 22.569], [5.594, 3.246, 20.848], [8.943, 10.122, 19.186], [9.122, 5.221, 24.58], [7.218, 6.256, 18.535], [7.372, 4.898, 22.764], [5.685, 8.704, 20.848], [7.933, 1.918, 12.412], [6.988, 3.892, 14.087], [6.3, 5.858, 14.805], [5.632, 4.778, 18.543], [0.631, 3.026, 12.31], [9.572, 0.306, 14.913], [0.768, 9.868, 11.049], [7.031, 0.706, 19.718], [6.092, 7.783, 15.981], [2.739, 0.618, 11.564], [5.065, 9.817, 12.324], [9.654, 10.399, 12.657], [4.077, 8.568, 16.376], [3.248, 4.578, 15.468], [3.95, 8.582, 18.8], [0.17, 3.897, 18.931], [2.784, 0.779, 17.57], [9.022, 5.233, 18.052], [2.436, 3.599, 17.445], [5.636, 6.201, 20.571]]}, "structure_after_r2SCAN": {"cell_angstrom": [10.5, 10.5, 30.0], "elements": "Si O O Si Si O O O O Si O O O Si O Si O Si O O O O Si O Si Si Si Si O O Si O O O Si Si Si Si O O O O Si O O O Si O O O O O O O O Si O O O O O O O O O Si O Si O Si O Si O O O Hf O O Hf O Hf Hf Hf O O Hf Hf O Hf O O O Hf O Hf O O O O O Hf Hf O O Hf O Hf O O O O O O Hf Hf O O Hf O O O O O Hf O Hf O O O Hf O Hf O O O Hf Hf O O Hf O O O O O O Y Gd O Gd Y O O O Gd O Gd Y O O O Y O O", "tags": "01111010111010101101110001110011001101001000010100111111110111100010000121221121212121122221121111212221221111211112212212112222221221121211212111111111111111111111", "positions_angstrom": [[6.169, 8.598, 8.8], [7.5, 6.341, 11.094], [0.006, 5.694, 11.089], [8.303, 0.535, 11.779], [10.208, 3.998, 11.308], [3.147, 6.063, 7.041], [9.285, 2.894, 14.222], [7.966, 6.501, 6.298], [5.52, 8.039, 10.206], [8.985, 6.559, 11.708], [8.83, 4.404, 12.086], [3.481, 0.656, 8.461], [4.204, 5.358, 13.552], [1.668, 5.991, 7.731], [5.043, 5.546, 11.061], [1.436, 3.488, 6.432], [9.073, 0.763, 10.303], [0.472, 2.962, 13.972], [7.749, 8.847, 8.992], [7.083, 10.044, 11.714], [4.974, 1.2, 10.481], [1.635, 7.971, 11.476], [9.06, 3.06, 6.778], [9.16, 4.525, 7.422], [2.323, 1.757, 8.649], [8.081, 3.35, 13.172], [3.924, 4.884, 12.045], [1.588, 6.54, 10.808], [2.502, 4.258, 5.419], [5.231, 5.897, 5.641], [9.213, 8.242, 9.329], [9.386, 7.958, 10.964], [0.892, 1.212, 9.17], [1.892, 6.64, 9.211], [5.968, 6.861, 11.317], [9.195, 7.289, 14.838], [6.396, 6.218, 6.785], [3.218, 2.455, 17.196], [6.425, 4.864, 7.722], [9.197, 1.808, 7.811], [8.525, 8.763, 14.96], [5.918, 7.503, 7.641], [6.14, 3.351, 7.145], [2.119, 2.193, 7.096], [5.834, 2.175, 8.215], [2.888, 2.699, 9.826], [3.899, 4.96, 6.068], [5.756, 7.536, 12.754], [10.445, 3.09, 5.837], [4.702, 3.563, 6.396], [1.688, 8.955, 17.053], [1.141, 4.27, 14.543], [2.578, 6.811, 15.974], [9.95, 3.244, 9.918], [2.478, 5.411, 11.495], [3.602, 1.929, 11.159], [3.858, 3.272, 12.019], [5.104, 1.317, 13.054], [7.493, 2.953, 6.263], [9.121, 6.71, 19.864], [9.103, 6.773, 13.287], [10.466, 9.185, 9.106], [0.856, 1.526, 14.554], [9.209, 6.753, 8.629], [0.376, 6.528, 6.811], [5.028, 0.92, 8.879], [8.444, 6.211, 15.775], [9.854, 1.72, 9.294], [5.696, 10.062, 8.379], [9.309, 6.097, 7.181], [1.32, 4.409, 7.792], [1.216, 7.503, 16.522], [7.2, 10.385, 22.551], [5.071, 5.195, 16.271], [1.947, 2.649, 24.317], [5.451, 4.021, 22.841], [3.944, 2.527, 15.739], [0.553, 6.574, 17.714], [3.702, 6.604, 23.944], [7.09, 0.527, 15.07], [1.95, 4.019, 22.844], [5.408, 10.176, 19.051], [8.95, 9.271, 22.844], [3.9, 0.585, 19.92], [5.453, 5.459, 24.368], [7.363, 2.771, 20.153], [0.129, 7.919, 20.302], [7.199, 7.859, 22.36], [0.202, 6.606, 23.944], [0.198, 7.858, 22.36], [8.95, 7.9, 24.317], [7.415, 3.778, 18.494], [2.078, 10.2, 18.884], [5.452, 10.709, 24.367], [1.731, 5.222, 18.785], [3.521, 6.082, 18.713], [8.93, 3.864, 20.838], [9.22, 1.602, 19.762], [1.947, 7.899, 24.319], [0.132, 9.529, 19.041], [1.95, 9.27, 22.845], [7.202, 6.606, 23.943], [3.695, 7.858, 22.361], [4.27, 2.814, 18.418], [0.2, 1.356, 23.942], [0.2, 10.384, 22.554], [0.159, 2.843, 20.242], [7.17, 9.03, 18.535], [1.611, 1.489, 19.847], [1.672, 6.607, 20.286], [0.196, 2.608, 22.358], [0.232, 7.564, 15.244], [8.845, 10.476, 17.067], [7.142, 9.426, 16.359], [7.153, 7.524, 20.102], [8.95, 10.709, 24.367], [3.694, 2.608, 22.358], [5.142, 1.069, 14.901], [0.202, 5.135, 22.554], [1.951, 10.708, 24.368], [2.061, 3.913, 20.558], [5.448, 2.651, 24.313], [2.048, 9.066, 20.695], [3.694, 7.48, 20.227], [1.953, 5.458, 24.369], [3.701, 1.357, 23.942], [8.948, 2.651, 24.313], [3.701, 5.134, 22.554], [5.448, 7.9, 24.316], [8.951, 4.021, 22.842], [4.28, 9.842, 14.485], [7.201, 1.357, 23.94], [3.7, 10.384, 22.554], [8.8, 9.093, 20.734], [5.385, 10.386, 16.998], [5.45, 9.272, 22.843], [3.578, 2.463, 20.29], [7.196, 2.61, 22.357], [5.424, 3.476, 20.651], [8.753, 10.346, 19.038], [8.952, 5.459, 24.367], [7.043, 6.483, 18.404], [7.201, 5.136, 22.552], [5.518, 8.964, 20.674], [7.863, 2.024, 12.274], [6.892, 4.096, 13.855], [6.199, 6.019, 14.682], [5.449, 4.981, 18.431], [0.589, 3.088, 12.283], [9.462, 0.474, 14.87], [0.751, 9.898, 11.055], [6.866, 0.926, 19.534], [5.967, 7.929, 15.864], [2.72, 0.614, 11.557], [4.993, 9.81, 12.257], [9.617, 10.516, 12.624], [3.93, 8.629, 16.266], [3.097, 4.76, 15.315], [3.786, 8.828, 18.645], [0.026, 4.125, 18.749], [2.6, 0.99, 17.412], [8.842, 5.443, 17.944], [2.301, 3.816, 17.305], [5.435, 6.469, 20.41]]}, "run_times": ["melt and quench of 2 cells with the learned potential PET-MAD, 64 runs (164 atoms): 1,919 to 4,267 s each on 4 vCPUs (AMD EPYC, Intel Xeon).", "r²SCAN relaxation in VASP, 128 runs (164 atoms): 941 to 3,904 s each on 16 vCPUs (AMD EPYC, Intel Xeon).", "HSE06 single point in VASP, 4 runs (164 atoms): 1,253 to 2,311 s each on 16 vCPUs (AMD EPYC, Intel Xeon)."]}